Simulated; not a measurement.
{"formula": "LiLaNpO5", "space_group": "C2/c", "property": "effective masses", "method": {"name": "r²SCAN without spin–orbit coupling or phonons, as the bare bands' conductivity masses, averaged over each edge's carriers at 300 K", "program": "The DFT code and BoltzTraP2 26.3.1"}, "notes": ["A carrier's mass is the harmonic mean over directions.", "The distance to the next band is the least at one k-point, among the states within 0.1 eV of the edge.", "The moments are held in their order, which a real crystal may have lost at 300 K. Another order, even of nearly the same energy, can halve or double a heavy mass.", "Values are capped at 50 mₑ. A heavier mass is only rough, and the interpolation's noise can make it far too light.", "In reality an actinide's 5f bands are much changed by spin–orbit coupling and by correlation, which are left out, so the figures for any edge that is made of them are only a rough guide.", "Coordinates of k are in the reciprocal axes of the conventional cell.", "The remaining notes are on the crystal's structure and ground state.", "A partly filled 5f shell has several states in r²SCAN, and a calculation can end in one that is up to 0.1 eV per atom above the lowest, with another gap and another ranking of the magnetic orders.", "The ground state's moments on neptunium are the spins alone, without the orbital moments that spin–orbit coupling brings. The real moments on neptunium, and their order, may be quite different, or they may vanish.", "r²SCAN puts the filled 5f levels of neptunium too high and the empty ones too low, so the real gap may be much wider than r²SCAN's, as it was by 1.5 to 2 eV in our tests of three dioxides.", "With spin–orbit coupling a gap in r²SCAN is usually too narrow, so it needn't be nearer the real one than the gap without.", "r²SCAN can choose the wrong magnetic order, or give one to a crystal that really has none."], "caution": "Some of these results are doubtful; see the notes after them.", "structure": {"cell": {"a": 6.857, "b": 9.507, "c": 8.07, "beta": 116.94}, "sites": [["Li", "4e", 0, 0.0631, 0.25], ["La", "4e", 0, 0.4165, 0.25], ["Np", "4c", 0.25, 0.25, 0], ["O", "4e", 0, 0.6646, 0.25], ["O", "8f", 0.027, 0.2057, 0.0845], ["O", "8f", 0.2431, 0.4485, 0.0975]], "relaxed_in": "r²SCAN", "starting_structure": "a calculated one from the Alexandria database"}, "values": {"electron_mass_mₑ": 5.3, "electron_masses_by_direction_mₑ": {"along [101]": 1.9, "along b": "over 50", "at 9° from [10−1]": "over 50"}, "electron_density_of_states_mass_mₑ": 13, "effective_density_of_conduction_states_at_300_K_per_cm3": 1.2e+21, "conduction_bottom_at": "zone-boundary point k = (0.5, 0.5, −0.5)", "distance_to_the_next_conduction_band_of_its_spin_eV": 0.04, "hole_mass_mₑ": "over 50", "hole_masses_by_direction_mₑ": {"at 2° from [101]": "over 50", "at 9° from [10−1]": "over 50", "along b": "over 50"}, "hole_density_of_states_mass_mₑ": 37, "effective_density_of_valence_states_at_300_K_per_cm3": 5.7e+21, "valence_top_at": "zone-boundary point k = (0.5, 0.5, 0)", "distance_to_the_next_valence_band_of_its_spin_eV": 0.45}, "ground_state": {"method": "r²SCAN", "program": "dft", "energy_above_hull_meV_per_atom": 39, "magnetic_order": "antiferromagnetic"}, "notes_on_the_results": {"notes": ["Electrons, whose edge lies at the zone-boundary point k = (0.5, 0.5, −0.5): 1.85 mₑ along [101], 66 along b and 100 at 9° from [10−1], with a harmonic mean of 5.32. Their density-of-states mass, with all bands and valleys, is 13.3 mₑ. At the edge's own wavevector, the next band of its spin lies 0.16 eV higher. Among the states within 0.1 eV of the edge, that vertical distance falls to about 0.04 eV.", "Holes, whose edge lies at the zone-boundary point k = (0.5, 0.5, 0): 120 mₑ at 2° from [101], 1500 at 9° from [10−1] and 1800 along b, with a harmonic mean of 320. Their density-of-states mass, with all bands and valleys, is 37.1 mₑ. At the edge's own wavevector, the next band of its spin lies 1.03 eV lower. Among the states within 0.1 eV of the edge, that vertical distance falls to about 0.45 eV.", "HSE06 puts the valence top at zone-boundary point k = (0, 1, 0), so the holes' masses may differ from these.", "The gap of these bands, 1.94 eV, is well under HSE06's, 3.80, so their edges may be other states than the real ones, or have other shapes."], "on_the_method": {"known_error": "We have no test on magnets or on bands as narrow as its electrons' and holes', whose masses depend strongly on the functional, and whose real carriers often hop as small polarons."}}, "run_times": {"this_property": ["r²SCAN single point with band energies, 5 runs (16 atoms, 180 k-points, spin-polarised): from 75 s (bands at 123 k-points) to 2.5 min (bands at 303 k-points) on 16 vCPUs (Intel Xeon), summing to 9.1 min.", "BoltzTraP2, band interpolation and Boltzmann transport (16 atoms, 14 bands, 386 irreducible k-points): 7 s on 4 vCPUs (AMD EPYC).", "Together these used 2.4 vCPU-hours."]}}